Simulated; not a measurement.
{"reaction": "Ba(hfac)2 + H2O → Ba(OH)(hfac) + Hhfac", "what": "Exchange of hfac in bis(hexafluoroacetylacetonato)barium with H2O, in the gas", "ligands": {"hfac": "hexafluoroacetylacetonato", "OH": "hydroxo"}, "about": "Each species is calculated as one uncharged molecule in vacuum, in its lowest form found, whatever its form in a real solid, liquid or vapour. Molecules are chosen to fill series, and some have never been made.", "series": ["Exchange of hfac in M(hfac)2 with H2O, in the gas", "Exchange of X in BaX2 with H2O, in the gas"], "method": {"program": "The DFT code, in Gaussian basis sets, with all electrons and scalar relativity (X2C).", "structures": "Shapes, conformers and spins were searched with the learned potential OrbMol-v2. The lowest few of each spin were then relaxed in PBE0-D3(BJ), which also gave the harmonic vibrations. That used x2c-TZVPPall on C and H, and the energies' basis on other atoms.", "energies": "Single points on those structures, each with a search for lower electronic states, in x2c-TZVPPall (quadruple zeta from K on) with added diffuse functions, and with no counterpoise correction. Open shells are unrestricted, and so is a singlet where that lowers it. Each species has the spin that is lowest in ωB97M-V, which is the main method. ωB97M(2) is a double hybrid.", "thermal_terms": "An ideal gas at 1 bar, of rigid rotors with PBE0-D3(BJ)'s unscaled harmonic vibrations. The entropy of modes under about 100 cm⁻¹ is damped by Grimme's formula. Only one conformer counts, so entropies and free energies of floppy molecules are rough. All the methods share these terms, and the spin–orbit shift.", "charges_and_bond_orders": "Intrinsic charges and spin populations come from the DFT code's own form of intrinsic atomic orbitals, and bond orders are Wiberg–Mayer indices in similar orbitals.", "spin_orbit_coupling": "Its shift is that of self-consistent two-component PBE0, in a triple-zeta basis with spin–orbit core potentials on heavy atoms. A light degenerate radical has its first-order lowering instead, and a free F, Cl or Br atom has its hydride's shift plus that lowering (an atom's from the DFT code's built-in PBE atom)."}, "check_against_measurements": "This reaction counts as unchecked, as the check had too few cases like it. On 30 measured exchange enthalpies (nearly all the mean, per ligand, of replacing all of a centre's halides, methyls or hydrides with HF or water), ωB97M-V is off by a mean of 5 kJ/mol (11%), and passes the marks that were set beforehand.", "check_of_the_search": "Of 139 random reactions that were searched again, with 2.5 times the effort and other random starts, 0 of 263 species and 2 of 32 saddles came out over 4 kJ/mol lower. The largest fall in a barrier was 41 kJ/mol (13%). The reaction enthalpies moved by a mean of 0.1 kJ/mol (0.04%). That leaves out 1 whose repeat hadn't ended.", "products_less_reactants": {"enthalpy_at_298_K_kJ_per_mol": {"ωB97M-V": 134.8, "PBE0-D3(BJ)": 129.0, "r²SCAN-D4": 128.4, "ωB97M(2)": 134.6}, "agreement": "The 4 values agree on its sign. They span 6 kJ/mol, or 5% of ωB97M-V's.", "its_parts_kJ_per_mol": {"ωB97M-V electronic energy": 135.4, "spin–orbit shift": -0.2, "PBE0-D3(BJ) zero-point energy": 5.7, "heating to 298 K": -6.0}, "PBE0-D3(BJ)_entropy_at_298_K_J_per_mol_K": 48, "ωB97M-V_Gibbs_energy_at_1_bar_kJ_per_mol": {"298 K": 120, "500 K": 108, "700 K": 95}, "D3(BJ)_dispersion's_part_of_PBE0's_value_kJ_per_mol": 4.3}, "barrier": {"path": "One step, in the reactant's spin, in which one molecule of the co-reactant binds to the centre, and passes a hydrogen to the leaving ligand's donor atom. No other mechanism was searched, and one may be faster. Any complex of the two reactants isn't calculated here. Where a Lewis acid meets a base such as NH3 or H2O, the barrier from their complex can be higher by 100 kJ/mol or more.", "no_result": "In 32 tries the learned potential OrbMol-v2 found no saddle point that joins these reactants and products. That doesn't show that there is none."}, "species": [{"species": "Ba(hfac)2", "name": "bis(hexafluoroacetylacetonato)barium", "formula": "C10H2BaF12O4", "spin": "singlet", "starts_relaxed": {"by the learned potential": 32, "by DFT, until clearly higher": 4}, "in_PBE0-D3(BJ)": {"bonds_to_the_centre": [{"ligand": "hfac", "count": 2, "binds": "by 2 of its 2 possible donor atoms", "distances_Å": {"Ba–O": [2.558, 2.558]}, "sum_of_those_bonds'_orders": 0.23, "ligand's_intrinsic_charge_e": -0.95}], "angles_degrees": {"O–Ba–O": [68, 133, 134]}, "centre's_charge_e": {"intrinsic": 1.89, "Bader": 1.74}, "dipole_moment_D": 0.04, "highest_filled_level_eV": -7.78, "orbital_gap_eV": 5.0, "zero_point_energy_kJ_per_mol": 347.6, "entropy_at_298_K_J_per_mol_K": 757, "strongest_harmonic_infrared_bands_[cm⁻¹,km/mol]": [[1190, 948], [1237, 1037], [1279, 867], [1548, 800], [1708, 1206]], "atoms_Å": "Ba 0.000 0.000 0.000; F 3.549 -1.225 4.633; C 2.789 -0.327 4.005; F 3.555 0.728 3.719; F 1.842 0.072 4.857; C 2.140 -0.869 2.716; O 1.428 -0.036 2.122; C 2.406 -2.191 2.357; C 1.872 -2.783 1.211; C 2.238 -4.252 0.919; F 3.049 -4.787 1.833; F 1.131 -4.995 0.872; F 2.844 -4.341 -0.266; O 1.113 -2.275 0.362; H 3.050 -2.779 2.989; F -1.520 3.710 -4.415; C -0.545 3.063 -3.775; F 0.084 2.291 -4.663; F 0.325 3.973 -3.332; C -1.050 2.205 -2.598; O -0.145 1.597 -1.993; C -2.421 2.196 -2.338; C -2.986 1.455 -1.298; C -4.514 1.526 -1.108; F -5.042 0.305 -1.218; F -4.798 1.989 0.111; F -5.121 2.315 -1.995; O -2.408 0.719 -0.472; H -3.070 2.784 -2.964"}}, {"species": "H2O", "name": "water", "formula": "H2O", "smiles": "O", "spin": "singlet"}, {"species": "Ba(OH)(hfac)", "name": "(hexafluoroacetylacetonato)(hydroxo)barium", "formula": "C5H2BaF6O3", "spin": "singlet", "starts_relaxed": {"by the learned potential": 32, "by DFT, until clearly higher": 4}, "in_PBE0-D3(BJ)": {"bonds_to_the_centre": [{"ligand": "OH", "count": 1, "distances_Å": {"Ba–O": 2.217}, "bond_order": 0.36, "relaxed_force_constant_N_per_m": 199, "ligand's_intrinsic_charge_e": -0.98}, {"ligand": "hfac", "count": 1, "binds": "by 2 of its 2 possible donor atoms", "distances_Å": {"Ba–O": [2.58, 2.58]}, "sum_of_those_bonds'_orders": 0.23, "ligand's_intrinsic_charge_e": -0.94}], "angles_degrees": {"O–Ba–O": [68, 120]}, "centre's_charge_e": {"intrinsic": 1.93, "Bader": 1.67}, "dipole_moment_D": 5.35, "highest_filled_level_eV": -7.34, "orbital_gap_eV": 5.09, "zero_point_energy_kJ_per_mol": 205.0, "entropy_at_298_K_J_per_mol_K": 547, "strongest_harmonic_infrared_bands_[cm⁻¹,km/mol]": [[1186, 500], [1233, 488], [1279, 433], [1560, 354], [1720, 519]], "atoms_Å": "Ba 0.000 0.000 0.000; O -1.896 0.753 -0.869; H -2.787 0.970 -1.132; F 1.421 -0.245 5.019; C 0.374 -1.042 4.786; F 0.492 -2.106 5.583; F -0.729 -0.384 5.148; C 0.310 -1.399 3.287; O 0.194 -0.411 2.539; C 0.398 -2.748 2.936; C 0.376 -3.183 1.609; C 0.508 -4.697 1.347; F -0.556 -5.142 0.676; F 0.617 -5.423 2.462; F 1.591 -4.936 0.601; O 0.270 -2.501 0.573; H 0.495 -3.481 3.719"}}, {"species": "Hhfac", "name": "hexafluoroacetylacetone (enol)", "formula": "C5H2F6O2", "smiles": "O=C(/C=C(\\O)C(F)(F)F)C(F)(F)F", "spin": "singlet"}], "run_times": ["search over shapes, conformers and spins, with the learned potential OrbMol-v2, 4 runs (3 to 29 atoms): 13 to 113 s each on 4 vCPUs (AMD EPYC, Intel Xeon).", "PBE0-D3(BJ) relaxations and vibrations, in the DFT code, 2 runs (17 to 29 atoms): 537 to 1,116 s each on 16 vCPUs (AMD EPYC).", "single points in four functionals, with PBE0's charges and bond orders, in the DFT code, 2 runs (17 to 29 atoms): 144 to 412 s each on 16 vCPUs (AMD EPYC).", "PBE0-D3(BJ) relaxations and vibrations, in the DFT code (3 atoms): 7 s on 4 vCPUs (AMD EPYC).", "single points in four functionals, with PBE0's charges and bond orders, in the DFT code (3 atoms): 13 s on 4 vCPUs (AMD EPYC).", "PBE0-D3(BJ) relaxations and vibrations, in the DFT code (15 atoms): 81 s on 8 vCPUs (AMD EPYC).", "single points in four functionals, with PBE0's charges and bond orders, in the DFT code (15 atoms): 58 s on 8 vCPUs (AMD EPYC).", "PBE0 single points without and with spin–orbit coupling, in the DFT code (29 atoms): 53 s on 16 vCPUs (AMD EPYC).", "PBE0 single points without and with spin–orbit coupling, in the DFT code (3 atoms): 3 s on 4 vCPUs (AMD EPYC).", "PBE0 single points without and with spin–orbit coupling, in the DFT code, 2 runs (15 to 17 atoms): 8 to 30 s each on 8 vCPUs (AMD EPYC).", "search for the saddle point, with the learned potential OrbMol-v2 (32 atoms): 516 s on 4 vCPUs (Intel Xeon)."]}